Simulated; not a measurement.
{"formula": "Rb3PaSe8", "space_group": "I-42m", "property": "Bader charges", "method": {"name": "r²SCAN+rVV10, with Bader's analysis of the density", "program": "our DFT code", "known_error": "In our tests on over 100 crystals, our DFT code's and VASP's mean charges of an element differed by 0.01 e in the median, and by about 0.3 e at most, in perchlorates, where our DFT code's match a calculation with all the electrons."}, "notes": ["Sites are numbered by element in the order of the structure's list, and are given only where an element's atoms differ by 0.05 e or more.", "A Bader charge is not an oxidation state: in a salt it's usually smaller, and in an alloy it also counts how the atoms share the space.", "Our own script averages the atoms' charges, and gives any maximum of the density on a bond between two like atoms of a non-metal or metalloid to those atoms.", "The values leave out spin–orbit coupling.", "The remaining notes are on the crystal's structure and ground state.", "Few compounds of Pa have been made, so a missing competing phase is likelier than usual.", "The gap in r²SCAN+rVV10 is typically 20 to 30% too narrow, by our tests.", "With spin–orbit coupling a gap in r²SCAN+rVV10 is usually too narrow, so it needn't be nearer the real one than the gap without."], "values": {"mean_charges_e": {"Rb": 0.83, "Pa": 2.12, "Se": -0.58}, "charges_of_unlike_sites_e": {"Se1": -0.6, "Se2": -0.55}, "mean_basin_volumes_Å3": {"Rb": 28.8, "Pa": 19.3, "Se": 36.0}}, "structure": {"cell": {"a": 8.884, "c": 10.014}, "sites": [["Rb", "2a", 0, 0, 0], ["Rb", "4d", 0, 0.5, 0.25], ["Pa", "2b", 0, 0, 0.5], ["Se", "8i", 0.1427, 0.1427, 0.2827], ["Se", "8i", 0.2277, 0.2277, 0.4951]], "relaxed_in": "r²SCAN+rVV10", "starting_structure": "a calculated one from the Alexandria database"}, "ground_state": {"method": "r²SCAN+rVV10", "program": "our DFT code", "energy_above_hull_meV_per_atom": 0, "magnetic_order": "none"}, "run_times": {"this_property": ["Our DFT code, r²SCAN+rVV10 single point with Bader charges (12 atoms, 5×5×5 k-mesh): 85 s on 4 vCPUs (Intel Xeon)."]}}